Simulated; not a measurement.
{"material": "Pd(111) on BeAl₂O₄(101) (olivine structure)", "family": "metal films on oxides and halides", "design": {"metal": "Pd(111)", "substrate": "BeAl2O4(101)"}, "interface": "Pd(111) on BeAl₂O₄(101) (olivine structure)", "metal_structure": "fcc", "model": "A clean film on a clean face, at 0 K. It is strained to a common cell with at least six of its atoms to a layer, and never to a smaller one or a multiple of that, even where the two lattices match, so it usually meets the face at many different sites. The work of adhesion is the work to part them, or twice the metal's surface energy if that is less. The contact angle follows from it by the Young–Dupré equation.", "method": "r²SCAN+rVV10 with PAW at 450 eV, in the DFT code. The learned potential PET-MAD searched for the face's reconstruction and the film's placing, and DFT relaxed the lowest that it found, with the ceramic's lower half held and the film's outer layers rigid. There is no dipole correction. Each material's crystal and surface energy, and an insulator's band edges, were calculated once beforehand, and aren't among this design's timed runs.", "check_against_measurements": {"summary": "The work of adhesion was compared with published wetting, mostly read at second hand (Harding 1970, Ogino 1973, Li 1992, Gladkikh 2015, and others). Nearly all is of liquid drops, whose works were divided by 0.78, the median ratio of the liquids' measured tensions to the calculated surface energies. On 46 pairs, changes were 0.73 J/m² off, against 0.84 for predicting none, but changes of substrate alone were no better than predicting none, and Fe, Co and Ni on silica came out about 1 J/m² too low. So the least change is supported only for a change of metal. A single contact angle, fitted to all pairs, does better, at 0.60. Pairs that reacted in the laboratory were left out, though some are allowed here, such as Ti on MgO. The angle was not scored, and the height and the barrier are unchecked. Three pairs that were found later, on Y₂O₃ and BaTiO₃, were missed by 0.4 to 0.6 J/m², and leave those figures nearly as they are. Only 16 of the listed crystals were compared, so the rest are unchecked, as are films of Sb, Bi and compounds.", "properties": {"work of adhesion": {"bar": "missed, with an error in a change of 0.73 J/m² where at most 0.45 was allowed, and 73% of signs right where 80% were needed", "least_change_taken_as_resolved": "0.8 J/m²"}}, "failed": {"a work of adhesion's change between two substrates": "an error in a change of 0.68 J/m², against a bar of 0.45 and 0.60 for predicting no change"}}, "work_of_adhesion_J_per_m2": 1.17, "work_to_part_J_per_m2": 1.17, "work_to_part_before_sides_relax_J_per_m2": 1.61, "work_to_part_by_PET_MAD_J_per_m2": 0.82, "given_back_as_sides_relax_J_per_m2": {"film": 0.06, "ceramic": 0.38}, "contact_angle_degrees": 112, "metal_surface_energy_J_per_m2": 1.89, "ceramic_surface_energy_mean_of_both_faces_J_per_m2": 2.5, "first_layer_above_highest_ceramic_atom_angstrom": 1.56, "first_layer_to_nearest_ceramic_atom": {"Pd–Be": {"least_angstrom": 2.24, "mean_angstrom": 3.1, "film_atoms": 18, "film_atoms_near_the_least": 5, "near_means_within_angstrom": 0.35}, "Pd–O": {"least_angstrom": 2.18, "mean_angstrom": 2.67, "film_atoms": 18, "film_atoms_near_the_least": 6, "near_means_within_angstrom": 0.35}, "Pd–Al": {"least_angstrom": 2.68, "mean_angstrom": 3.33, "film_atoms": 18, "film_atoms_near_the_least": 4, "near_means_within_angstrom": 0.35}}, "in_the_top_angstrom_of_a_cell_of_the_bare_face": "2 Be and 4 O", "area_angstrom2": 113.3, "film_principal_strains": [0.0148, -0.0538], "angle_as_laid_between_film_shortest_in_plane_bond_and_face_shortest_repeat_degrees": 0.0, "k_mesh": [5, 2, 1], "electron_barrier_with_HSE06_edges_eV": 5.12, "ceramic_HSE06_gap_on_its_mesh_eV": 8.39, "barrier_range_over_the_middle_atoms_eV": 0.81, "barrier_definition": "The bulk's HSE06 conduction edge, lined up on the electrostatic potential at the slab's middle atoms, less the slab's r²SCAN+rVV10 Fermi level. The range is the span of those atoms' line-ups. That span is between single sites of a thin, relaxed slab, and isn't the mean's error. In 173 test designs the innermost atoms alone moved the mean by at most about 0.25 eV.", "bulk_HSE06_and_r2SCAN_edges_seconds_on_16_CPUs": 66, "crystals": ["BeAl₂O₄ is indexed in Pnma, with a = 9.386 Å, b = 5.464 Å, c = 4.415 Å, as DFT relaxed it. It started from the Crystallography Open Database's entry 9005861, which PET-MAD relaxed first."], "structure_relaxed_by_PET_MAD": {"cell_angstrom": [[0.0, 5.464, 0.0], [-20.745, 0.0, 0.0], [0.0, 0.0, 31.461]], "elements": ["Be", "Be", "O", "O", "O", "O", "Be", "Be", "O", "O", "O", "O", "Al", "Al", "Al", "Al", "O", "O", "O", "O", "O", "O", "O", "O", "Al", "Al", "Al", "Al", "Al", "Al", "Al", "Al", "O", "O", "O", "O", "O", "O", "O", "O", "Al", "Al", "Al", "Al", "O", "O", "O", "O", "Be", "Be", "O", "O", "O", "O", "Be", "Be", "Be", "Be", "O", "O", "O", "O", "Be", "Be", "O", "O", "O", "O", "Al", "Al", "Al", "Al", "O", "O", "O", "O", "O", "O", "O", "O", "Al", "Al", "Al", "Al", "Al", "Al", "Al", "Al", "O", "O", "O", "O", "O", "O", "O", "O", "Al", "Al", "Al", "Al", "O", "O", "O", "O", "Be", "Be", "O", "O", "O", "O", "Be", "Be", "Be", "Be", "O", "O", "O", "O", "Be", "Be", "O", "O", "O", "O", "Al", "Al", "Al", "Al", "O", "O", "O", "O", "O", "O", "O", "O", "Al", "Al", "Al", "Al", "Al", "Al", "Al", "Al", "O", "O", "O", "O", "O", "O", "O", "O", "Al", "Al", "Al", "Al", "O", "O", "O", "O", "Be", "Be", "O", "O", "O", "O", "Be", "Be", "Pd", "Pd", "Pd", "Pd", "Pd", "Pd", "Pd", "Pd", "Pd", "Pd", "Pd", "Pd", "Pd", "Pd", "Pd", "Pd", "Pd", "Pd", "Pd", "Pd", "Pd", "Pd", "Pd", "Pd", "Pd", "Pd", "Pd", "Pd", "Pd", "Pd", "Pd", "Pd", "Pd", "Pd", "Pd", "Pd", "Pd", "Pd", "Pd", "Pd", "Pd", "Pd", "Pd", "Pd", "Pd", "Pd", "Pd", "Pd", "Pd", "Pd", "Pd", "Pd", "Pd", "Pd", "Pd", "Pd", "Pd", "Pd", "Pd", "Pd", "Pd", "Pd", "Pd", "Pd", "Pd", "Pd", "Pd", "Pd", "Pd", "Pd", "Pd", "Pd"], "positions_angstrom": [[-4.685, 1.367, 5.5], [-15.057, 1.367, 5.5], [-4.823, 5.427, 5.797], [-15.195, 5.427, 5.797], [-4.823, 2.772, 5.797], [-15.195, 2.772, 5.797], [-7.535, 1.367, 6.229], [-17.907, 1.367, 6.229], [-9.052, 1.366, 6.188], [-19.424, 1.366, 6.188], [-9.594, 4.098, 6.244], [-19.966, 4.098, 6.244], [-0.918, 4.098, 6.787], [-11.29, 4.098, 6.787], [-5.936, 4.099, 6.508], [-16.309, 4.099, 6.508], [-2.63, 4.099, 6.742], [-13.003, 4.099, 6.742], [-2.621, 1.367, 6.972], [-12.994, 1.367, 6.972], [-7.116, 0.022, 6.949], [-17.489, 0.022, 6.949], [-7.116, 2.711, 6.95], [-17.488, 2.711, 6.95], [-9.011, 5.452, 7.374], [-19.384, 5.452, 7.374], [-9.011, 2.744, 7.374], [-19.384, 2.744, 7.374], [-3.685, 5.45, 7.411], [-14.057, 5.45, 7.411], [-3.685, 2.748, 7.412], [-14.057, 2.748, 7.412], [-0.466, 5.404, 7.964], [-10.838, 5.404, 7.964], [-0.466, 2.792, 7.964], [-10.838, 2.792, 7.964], [-4.872, 4.099, 7.986], [-15.244, 4.099, 7.986], [-4.85, 1.367, 8.235], [-15.222, 1.367, 8.235], [-1.513, 1.366, 8.574], [-11.885, 1.366, 8.574], [-6.643, 1.367, 8.639], [-17.016, 1.367, 8.639], [-8.539, 1.366, 8.664], [-18.912, 1.366, 8.664], [-8.842, 4.098, 8.751], [-19.215, 4.098, 8.751], [-0.083, 4.098, 8.95], [-10.455, 4.098, 8.95], [-2.877, 0.082, 9.176], [-13.25, 0.082, 9.176], [-2.877, 2.651, 9.176], [-13.249, 2.651, 9.176], [-5.576, 4.098, 9.389], [-15.948, 4.098, 9.389], [-3.826, 1.367, 9.554], [-14.198, 1.367, 9.554], [-6.537, 5.368, 9.787], [-16.91, 5.368, 9.787], [-6.537, 2.829, 9.787], [-16.91, 2.829, 9.787], [-9.226, 1.366, 10.092], [-19.598, 1.366, 10.092], [-0.539, 1.366, 10.186], [-10.911, 1.366, 10.186], [-0.815, 4.098, 10.292], [-11.187, 4.098, 10.292], [-2.761, 4.098, 10.375], [-13.133, 4.098, 10.375], [-7.964, 4.098, 10.407], [-18.336, 4.098, 10.407], [-4.586, 4.098, 10.731], [-14.959, 4.098, 10.731], [-4.471, 1.366, 10.99], [-14.843, 1.366, 10.99], [-8.955, 0.085, 11.11], [-19.328, 0.085, 11.11], [-8.955, 2.647, 11.11], [-19.328, 2.647, 11.11], [-0.453, 0.0, 11.482], [-10.825, 0.0, 11.482], [-0.453, 2.732, 11.482], [-10.825, 2.732, 11.482], [-5.639, 0.0, 11.482], [-16.011, 0.0, 11.482], [-5.639, 2.732, 11.482], [-16.011, 2.732, 11.482], [-2.322, 5.375, 11.878], [-12.699, 5.377, 11.863], [-2.321, 2.816, 11.879], [-12.699, 2.822, 11.864], [-6.8, 4.101, 11.967], [-17.185, 4.097, 11.956], [-6.69, 1.37, 12.233], [-17.076, 1.364, 12.235], [-3.319, 1.364, 12.577], [-13.677, 1.366, 12.556], [-8.525, 1.381, 12.603], [-18.9, 1.36, 12.591], [-0.085, 1.363, 12.703], [-10.471, 1.37, 12.689], [-0.368, 4.095, 12.802], [-10.745, 4.101, 12.796], [-2.053, 4.094, 12.878], [-12.418, 4.1, 12.869], [-4.726, 0.102, 13.183], [-15.106, 0.087, 13.157], [-4.727, 2.648, 13.181], [-15.105, 2.639, 13.156], [-7.477, 4.116, 13.399], [-17.838, 4.091, 13.382], [-5.7, 1.379, 13.58], [-16.034, 1.362, 13.552], [-8.422, 5.402, 13.777], [-18.805, 5.354, 13.796], [-8.422, 2.835, 13.782], [-18.806, 2.825, 13.799], [-0.746, 1.352, 14.11], [-11.162, 1.371, 14.074], [-2.392, 1.352, 14.228], [-12.803, 1.366, 14.204], [-2.701, 4.088, 14.319], [-13.094, 4.098, 14.293], [-4.646, 4.108, 14.373], [-14.999, 4.093, 14.347], [-9.804, 4.107, 14.435], [-20.176, 4.086, 14.413], [-6.452, 4.13, 14.712], [-16.81, 4.09, 14.659], [-6.4, 1.402, 14.97], [-16.738, 1.357, 14.934], [-0.416, 0.048, 15.13], [-10.835, 0.082, 15.084], [-0.423, 2.654, 15.131], [-10.84, 2.666, 15.084], [-2.291, -0.019, 15.566], [-12.685, 0.001, 15.558], [-2.303, 2.706, 15.566], [-12.69, 2.727, 15.555], [-7.627, 0.044, 15.521], [-17.917, 0.031, 15.465], [-7.614, 2.768, 15.542], [-17.921, 2.677, 15.47], [-4.168, 5.405, 15.966], [-14.557, 5.411, 15.925], [-4.163, 2.793, 15.959], [-14.561, 2.778, 15.921], [-8.711, 4.135, 15.972], [-18.85, 4.087, 16.14], [-8.658, 1.406, 16.189], [-18.99, 1.351, 16.134], [-5.295, 1.4, 16.458], [-15.66, 1.358, 16.461], [-20.714, 1.358, 16.43], [-10.395, 1.379, 16.352], [-1.823, 1.328, 16.748], [-12.205, 1.363, 16.735], [-2.205, 4.062, 16.803], [-12.632, 4.093, 16.789], [-3.784, 4.098, 16.907], [-14.227, 4.094, 16.817], [-6.518, 0.108, 17.062], [-16.843, 0.001, 17.062], [-6.487, 2.794, 17.062], [-16.843, 2.708, 17.06], [-6.147, 4.19, 17.521], [-17.529, 4.09, 17.317], [-23.019, 11.803, 18.96], [-22.989, 9.068, 19.016], [-25.35, 7.433, 19.115], [-25.341, 10.151, 19.117], [-27.757, 8.459, 19.243], [-30.039, 7.027, 18.929], [-27.725, 11.252, 19.198], [-30.021, 9.769, 18.978], [-32.3, 8.333, 19.08], [-34.587, 6.848, 18.993], [-32.301, 11.057, 19.086], [-34.575, 9.578, 19.12], [-36.9, 8.103, 19.154], [-39.222, 6.557, 19.158], [-36.883, 10.84, 19.166], [-39.26, 9.286, 19.306], [-20.714, 7.812, 18.978], [-20.719, 10.565, 19.017], [-21.505, 11.911, 21.36], [-21.497, 9.18, 21.38], [-23.776, 7.697, 21.364], [-23.771, 10.434, 21.378], [-26.094, 8.857, 21.452], [-28.44, 7.263, 21.477], [-26.094, 11.59, 21.438], [-28.435, 10.005, 21.437], [-30.721, 8.502, 21.345], [-33.029, 7.015, 21.414], [-30.724, 11.241, 21.348], [-33.015, 9.746, 21.449], [-35.338, 8.23, 21.377], [-37.643, 6.74, 21.457], [-35.33, 10.977, 21.383], [-37.634, 9.473, 21.479], [-39.973, 7.918, 21.481], [-39.965, 10.685, 21.472], [-19.944, 6.595, 23.714], [-19.944, 9.327, 23.714], [-22.249, 7.809, 23.714], [-22.249, 10.541, 23.714], [-24.554, 9.023, 23.714], [-26.859, 7.506, 23.714], [-24.554, 11.755, 23.714], [-26.859, 10.238, 23.714], [-29.164, 8.72, 23.714], [-31.469, 7.202, 23.714], [-29.164, 11.452, 23.714], [-31.469, 9.934, 23.714], [-33.774, 8.416, 23.714], [-36.079, 6.898, 23.714], [-33.774, 11.148, 23.714], [-36.079, 9.63, 23.714], [-38.384, 8.113, 23.714], [-38.384, 10.845, 23.714], [-23.017, 11.856, 25.961], [-23.017, 9.124, 25.961], [-25.322, 7.607, 25.961], [-25.322, 10.339, 25.961], [-27.627, 8.821, 25.961], [-29.932, 7.303, 25.961], [-27.627, 11.553, 25.961], [-29.932, 10.035, 25.961], [-32.237, 8.517, 25.961], [-34.542, 7.0, 25.961], [-32.237, 11.249, 25.961], [-34.542, 9.732, 25.961], [-36.847, 8.214, 25.961], [-39.152, 6.696, 25.961], [-36.847, 10.946, 25.961], [-39.152, 9.428, 25.961], [-20.712, 7.91, 25.961], [-20.712, 10.642, 25.961]]}, "structure_relaxed_by_DFT": {"cell_angstrom": [[0.0, 5.464, 0.0], [-20.745, 0.0, 0.0], [0.0, 0.0, 31.461]], "elements": ["Be", "Be", "O", "O", "O", "O", "Be", "Be", "O", "O", "O", "O", "Al", "Al", "Al", "Al", "O", "O", "O", "O", "O", "O", "O", "O", "Al", "Al", "Al", "Al", "Al", "Al", "Al", "Al", "O", "O", "O", "O", "O", "O", "O", "O", "Al", "Al", "Al", "Al", "O", "O", "O", "O", "Be", "Be", "O", "O", "O", "O", "Be", "Be", "Be", "Be", "O", "O", "O", "O", "Be", "Be", "O", "O", "O", "O", "Al", "Al", "Al", "Al", "O", "O", "O", "O", "O", "O", "O", "O", "Al", "Al", "Al", "Al", "Al", "Al", "Al", "Al", "O", "O", "O", "O", "O", "O", "O", "O", "Al", "Al", "Al", "Al", "O", "O", "O", "O", "Be", "Be", "O", "O", "O", "O", "Be", "Be", "Be", "Be", "O", "O", "O", "O", "Be", "Be", "O", "O", "O", "O", "Al", "Al", "Al", "Al", "O", "O", "O", "O", "O", "O", "O", "O", "Al", "Al", "Al", "Al", "Al", "Al", "Al", "Al", "O", "O", "O", "O", "O", "O", "O", "O", "Al", "Al", "Al", "Al", "O", "O", "O", "O", "Be", "Be", "O", "O", "O", "O", "Be", "Be", "Pd", "Pd", "Pd", "Pd", "Pd", "Pd", "Pd", "Pd", "Pd", "Pd", "Pd", "Pd", "Pd", "Pd", "Pd", "Pd", "Pd", "Pd", "Pd", "Pd", "Pd", "Pd", "Pd", "Pd", "Pd", "Pd", "Pd", "Pd", "Pd", "Pd", "Pd", "Pd", "Pd", "Pd", "Pd", "Pd", "Pd", "Pd", "Pd", "Pd", "Pd", "Pd", "Pd", "Pd", "Pd", "Pd", "Pd", "Pd", "Pd", "Pd", "Pd", "Pd", "Pd", "Pd", "Pd", "Pd", "Pd", "Pd", "Pd", "Pd", "Pd", "Pd", "Pd", "Pd", "Pd", "Pd", "Pd", "Pd", "Pd", "Pd", "Pd", "Pd"], "positions_angstrom": [[-4.685, 1.367, 5.5], [-15.057, 1.367, 5.5], [-4.823, 5.427, 5.797], [-15.195, 5.427, 5.797], [-4.823, 2.772, 5.797], [-15.195, 2.772, 5.797], [-7.535, 1.367, 6.229], [-17.907, 1.367, 6.229], [-9.052, 1.366, 6.188], [-19.424, 1.366, 6.188], [-9.594, 4.098, 6.244], [-19.966, 4.098, 6.244], [-0.918, 4.098, 6.787], [-11.29, 4.098, 6.787], [-5.936, 4.099, 6.508], [-16.309, 4.099, 6.508], [-2.63, 4.099, 6.742], [-13.003, 4.099, 6.742], [-2.621, 1.367, 6.972], [-12.994, 1.367, 6.972], [-7.116, 0.022, 6.949], [-17.489, 0.022, 6.949], [-7.116, 2.711, 6.95], [-17.488, 2.711, 6.95], [-9.011, 5.452, 7.374], [-19.384, 5.452, 7.374], [-9.011, 2.744, 7.374], [-19.384, 2.744, 7.374], [-3.685, 5.45, 7.411], [-14.057, 5.45, 7.411], [-3.685, 2.748, 7.412], [-14.057, 2.748, 7.412], [-0.466, 5.404, 7.964], [-10.838, 5.404, 7.964], [-0.466, 2.792, 7.964], [-10.838, 2.792, 7.964], [-4.872, 4.099, 7.986], [-15.244, 4.099, 7.986], [-4.85, 1.367, 8.235], [-15.222, 1.367, 8.235], [-1.513, 1.366, 8.574], [-11.885, 1.366, 8.574], [-6.643, 1.367, 8.639], [-17.016, 1.367, 8.639], [-8.539, 1.366, 8.664], [-18.912, 1.366, 8.664], [-8.842, 4.098, 8.751], [-19.215, 4.098, 8.751], [-0.083, 4.098, 8.95], [-10.455, 4.098, 8.95], [-2.877, 0.082, 9.176], [-13.25, 0.082, 9.176], [-2.877, 2.651, 9.176], [-13.249, 2.651, 9.176], [-5.576, 4.098, 9.389], [-15.948, 4.098, 9.389], [-3.826, 1.367, 9.554], [-14.198, 1.367, 9.554], [-6.537, 5.368, 9.787], [-16.91, 5.368, 9.787], [-6.537, 2.829, 9.787], [-16.91, 2.829, 9.787], [-9.226, 1.366, 10.092], [-19.598, 1.366, 10.092], [-0.539, 1.366, 10.186], [-10.911, 1.366, 10.186], [-0.815, 4.098, 10.292], [-11.187, 4.098, 10.292], [-2.761, 4.098, 10.375], [-13.133, 4.098, 10.375], [-7.964, 4.098, 10.407], [-18.336, 4.098, 10.407], [-4.586, 4.098, 10.731], [-14.959, 4.098, 10.731], [-4.471, 1.366, 10.99], [-14.843, 1.366, 10.99], [-8.955, 0.085, 11.11], [-19.328, 0.085, 11.11], [-8.955, 2.647, 11.11], [-19.328, 2.647, 11.11], [-0.453, 0.0, 11.482], [-10.825, 0.0, 11.482], [-0.453, 2.732, 11.482], [-10.825, 2.732, 11.482], [-5.639, 0.0, 11.482], [-16.011, 0.0, 11.482], [-5.639, 2.732, 11.482], [-16.011, 2.732, 11.482], [-2.319, 5.376, 11.882], [-12.696, 5.378, 11.867], [-2.317, 2.813, 11.882], [-12.696, 2.819, 11.868], [-6.8, 4.101, 11.972], [-17.185, 4.097, 11.962], [-6.69, 1.371, 12.233], [-17.076, 1.365, 12.238], [-3.316, 1.364, 12.57], [-13.675, 1.366, 12.548], [-8.524, 1.381, 12.593], [-18.901, 1.36, 12.582], [-0.082, 1.363, 12.707], [-10.469, 1.37, 12.689], [-0.368, 4.094, 12.801], [-10.745, 4.101, 12.795], [-2.056, 4.093, 12.875], [-12.417, 4.099, 12.865], [-4.726, 0.102, 13.182], [-15.104, 0.088, 13.156], [-4.726, 2.647, 13.18], [-15.104, 2.638, 13.156], [-7.476, 4.116, 13.396], [-17.837, 4.091, 13.381], [-5.701, 1.379, 13.572], [-16.034, 1.363, 13.546], [-8.424, 5.401, 13.777], [-18.807, 5.353, 13.798], [-8.425, 2.836, 13.781], [-18.808, 2.826, 13.801], [-0.742, 1.353, 14.112], [-11.162, 1.372, 14.068], [-2.387, 1.351, 14.226], [-12.802, 1.366, 14.202], [-2.7, 4.086, 14.315], [-13.091, 4.099, 14.286], [-4.646, 4.109, 14.368], [-14.997, 4.095, 14.338], [-9.805, 4.108, 14.426], [-20.185, 4.087, 14.405], [-6.455, 4.128, 14.711], [-16.809, 4.089, 14.658], [-6.407, 1.402, 14.955], [-16.74, 1.356, 14.925], [-0.414, 0.048, 15.131], [-10.836, 0.083, 15.076], [-0.423, 2.657, 15.131], [-10.841, 2.667, 15.075], [-2.291, -0.021, 15.56], [-12.682, 0.003, 15.546], [-2.306, 2.7, 15.56], [-12.686, 2.728, 15.544], [-7.629, 0.043, 15.516], [-17.919, 0.034, 15.456], [-7.616, 2.768, 15.534], [-17.921, 2.672, 15.461], [-4.171, 5.4, 15.947], [-14.554, 5.409, 15.91], [-4.168, 2.788, 15.946], [-14.554, 2.778, 15.908], [-8.715, 4.134, 15.97], [-18.832, 4.086, 16.15], [-8.66, 1.407, 16.183], [-18.987, 1.35, 16.133], [-5.298, 1.392, 16.425], [-15.652, 1.359, 16.436], [-20.714, 1.366, 16.439], [-10.392, 1.38, 16.34], [-1.827, 1.325, 16.74], [-12.195, 1.365, 16.728], [-2.216, 4.058, 16.798], [-12.632, 4.095, 16.776], [-3.791, 4.094, 16.896], [-14.228, 4.093, 16.806], [-6.512, 0.098, 17.036], [-16.831, 0.003, 17.053], [-6.482, 2.791, 17.047], [-16.825, 2.71, 17.046], [-6.12, 4.185, 17.496], [-17.523, 4.089, 17.288], [-23.035, 11.782, 18.944], [-23.004, 9.043, 18.994], [-25.366, 7.421, 19.098], [-25.343, 10.141, 19.102], [-27.784, 8.407, 19.191], [-30.064, 6.969, 18.887], [-27.749, 11.204, 19.164], [-30.047, 9.71, 18.931], [-32.329, 8.269, 19.034], [-34.608, 6.793, 18.966], [-32.333, 10.991, 19.035], [-34.6, 9.52, 19.093], [-36.921, 8.057, 19.129], [-39.238, 6.516, 19.088], [-36.9, 10.796, 19.143], [-39.282, 9.245, 19.261], [-20.74, 7.776, 18.947], [-20.749, 10.532, 18.99], [-21.51, 11.899, 21.318], [-21.497, 9.166, 21.328], [-23.785, 7.691, 21.324], [-23.776, 10.427, 21.337], [-26.115, 8.85, 21.401], [-28.456, 7.27, 21.423], [-26.111, 11.583, 21.391], [-28.451, 10.008, 21.388], [-30.733, 8.499, 21.299], [-33.037, 7.001, 21.36], [-30.736, 11.236, 21.294], [-33.021, 9.734, 21.384], [-35.346, 8.213, 21.344], [-37.654, 6.73, 21.409], [-35.335, 10.962, 21.346], [-37.641, 9.465, 21.432], [-39.978, 7.901, 21.426], [-39.967, 10.678, 21.413], [-19.934, 6.606, 23.655], [-19.934, 9.338, 23.655], [-22.239, 7.82, 23.655], [-22.239, 10.552, 23.655], [-24.544, 9.034, 23.655], [-26.849, 7.517, 23.655], [-24.544, 11.766, 23.655], [-26.849, 10.249, 23.655], [-29.154, 8.731, 23.655], [-31.459, 7.213, 23.655], [-29.154, 11.463, 23.655], [-31.459, 9.945, 23.655], [-33.764, 8.427, 23.655], [-36.069, 6.91, 23.655], [-33.764, 11.159, 23.655], [-36.069, 9.642, 23.655], [-38.374, 8.124, 23.655], [-38.374, 10.856, 23.655], [-23.008, 11.868, 25.902], [-23.008, 9.136, 25.902], [-25.313, 7.618, 25.902], [-25.313, 10.35, 25.902], [-27.618, 8.832, 25.902], [-29.923, 7.314, 25.902], [-27.618, 11.564, 25.902], [-29.923, 10.046, 25.902], [-32.228, 8.528, 25.902], [-34.533, 7.011, 25.902], [-32.228, 11.26, 25.902], [-34.533, 9.743, 25.902], [-36.838, 8.225, 25.902], [-39.143, 6.707, 25.902], [-36.838, 10.957, 25.902], [-39.143, 9.439, 25.902], [-20.703, 7.921, 25.902], [-20.703, 10.653, 25.902]]}, "run_times": ["search of a film's placings with PET-MAD (240 atoms): 300 s on 16 vCPUs (AMD EPYC).", "r²SCAN+rVV10 relaxation of a slab, 5 runs (72 to 240 atoms): 136 to 1,206 s each on 16 vCPUs (AMD EPYC, Intel Xeon).", "r²SCAN+rVV10 levels of a slab (240 atoms): 295 s on 16 vCPUs (AMD EPYC)."]}